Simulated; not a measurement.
{"formula": "BaAl2O4", "space_group": "P6_3", "property": "electronic permittivity and Born charges", "method": {"name": "HSE06 perturbation theory, with the ions held, on the structure from r²SCAN", "program": "dft", "known_error": "In our tests of HSE06 on 19 crystals without moments, the electronic permittivity was typically 2% from the measured one, and at worst 35% too low."}, "notes": ["The indices and the reflectance, at normal incidence, hold well below the gap and above the vibrations, and the polarisability is by Clausius and Mossotti's relation. A single permittivity is a mean over directions, and the single index and the reflectance follow from the mean electronic permittivity. The principal indices are listed lowest first, and the birefringence is their spread.", "Tensors have x along a and y in the plane of a and b, and a Born tensor is that of the atom at its site's listed position, with a row for each direction of the field. An element's sites are numbered in the structure's order.", "The structure's stability wasn't tested in HSE06.", "The remaining notes are on the crystal's structure and ground state.", "The gap in r²SCAN is typically 20 to 30% too narrow, by our tests."], "values": {"electronic_permittivity": 2.78, "refractive_index": 1.67, "principal_refractive_indices": [1.666, 1.666, 1.667], "birefringence": 0.001, "reflectance_below_the_gap": 0.062, "electronic_polarisability_Å3_per_formula_unit": 9.24, "electronic_permittivity_tensor": [[2.77, 0, 0], [0, 2.77, 0], [0, 0, 2.78]], "born_charges_e": [{"site": "Ba1", "mean": 2.65, "tensor": [[2.54, -0.03, 0], [0.03, 2.54, 0], [0, 0, 2.89]]}, {"site": "Ba2", "mean": 2.63, "tensor": [[2.59, -0.11, 0], [-0.13, 2.47, 0.02], [0, 0.01, 2.84]]}, {"site": "Al1", "mean": 2.49, "tensor": [[2.55, -0.01, 0], [0.01, 2.55, 0], [0, 0, 2.38]]}, {"site": "Al2", "mean": 2.52, "tensor": [[2.57, 0.02, 0], [-0.02, 2.57, 0], [0, 0, 2.42]]}, {"site": "Al3", "mean": 2.52, "tensor": [[2.59, 0.03, 0], [0.03, 2.56, 0.01], [0.02, 0.02, 2.41]]}, {"site": "Al4", "mean": 2.51, "tensor": [[2.57, 0, -0.01], [0, 2.57, 0.01], [-0.01, -0.06, 2.4]]}, {"site": "O1", "mean": -1.96, "tensor": [[-1.67, -0.01, 0], [0.01, -1.67, 0], [0, 0, -2.56]]}, {"site": "O2", "mean": -1.9, "tensor": [[-2.08, -0.15, 0.21], [-0.19, -1.88, 0.27], [0.25, 0.27, -1.75]]}, {"site": "O3", "mean": -1.91, "tensor": [[-2.01, -0.19, 0.37], [-0.19, -1.99, -0.03], [0.39, -0.01, -1.73]]}, {"site": "O4", "mean": -1.95, "tensor": [[-1.69, 0.25, 0], [0.24, -1.7, -0.01], [0, 0, -2.48]]}, {"site": "O5", "mean": -1.9, "tensor": [[-2.09, 0.2, -0.29], [0.22, -1.95, 0.1], [-0.33, 0.11, -1.67]]}, {"site": "O6", "mean": -1.9, "tensor": [[-1.75, -0.05, -0.04], [-0.02, -2.2, 0.35], [-0.05, 0.41, -1.73]]}]}, "structure": {"cell": {"a": 10.458, "c": 8.789}, "sites": [["Ba", "2a", 0, 0, 0], ["Ba", "6c", 0.0077, 0.5009, 0.0121], ["Al", "2b", "1/3", "2/3", 0.2018], ["Al", "2b", "1/3", "2/3", 0.8009], ["Al", "6c", 0.1539, 0.3281, 0.7048], ["Al", "6c", 0.1552, 0.3311, 0.3181], ["O", "2b", "1/3", "2/3", 1.0013], ["O", "6c", -0.0031, 0.8197, 0.7342], ["O", "6c", -0.0004, 0.3136, 0.8006], ["O", "6c", 0.1112, 0.3212, 0.5114], ["O", "6c", 0.1818, 0.6846, 0.7439], ["O", "6c", 0.1792, 0.5009, 0.2565]], "relaxed_in": "r²SCAN", "starting_structure": "a measured one from the Crystallography Open Database"}, "ground_state": {"method": "r²SCAN", "program": "dft", "energy_above_hull_meV_per_atom": 0, "magnetic_order": "none"}, "run_times": {"this_property": ["HSE06 single point (56 atoms, 2×2×2 k-mesh): 39 s on 16 vCPUs (AMD EPYC).", "HSE06 DFPT permittivity and Born charges with their ground state (56 atoms, 2×2×2 k-mesh): 19 min on 32 vCPUs (AMD EPYC).", "Together these used 10 vCPU-hours."]}}